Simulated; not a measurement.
{"formula": "LaMnAsO", "space_group": "P4/nmm", "property": "shifts of the vibrations at Γ with pressure", "method": {"name": "harmonic modes at Γ, from force constants by displacements in r²SCAN, in cells with 2% less and more volume, with the shape and atoms relaxed, in the same magnetic order", "program": "The DFT code, with our own scripts for the modes and their slopes", "known_error": "We haven't tested a magnet's slopes against measurement, but in 14 insulators without moments, half of 62 measured slopes, all under 10 cm⁻¹ per GPa, were met within 0.4."}, "notes": ["A Grüneisen parameter is −d ln ν/d ln V, and a slope is that times the frequency over the bulk modulus, both at zero pressure and 0 K.", "In our tests, two codes' Grüneisen parameters differed by up to 0.15 for lines above 170 cm⁻¹, and mostly by up to 0.4 for those from 90 to 150, and none under 90 was compared. For a line near 90 cm⁻¹ that pressure softens fast, they were −5.9 and −4.4.", "Polar modes are taken at their transverse frequencies.", "The remaining notes are on the crystal's structure and ground state.", "r²SCAN can choose the wrong magnetic order, or give one to a crystal that really has none."], "caution": "Some of these results are doubtful; see the notes after them.", "values": {"highest_mode_slope_cm-1_per_GPa": 3.8, "highest_mode_gruneisen_parameter": 0.63, "least_gruneisen_parameter_of_modes_from_50_cm-1": 0.5, "modes": [{"frequency_cm-1": 62, "symmetry": "Eu", "allowed_in": "infrared", "gruneisen_parameter": 4.6, "slope_cm-1_per_GPa": 3.9, "kinetic_energy_and_motion": "La 42%, As 28%, Mn 27%"}, {"frequency_cm-1": 91, "symmetry": "A2u", "allowed_in": "infrared", "gruneisen_parameter": 2.7, "slope_cm-1_per_GPa": 3.4, "kinetic_energy_and_motion": "La 45%, As 33%, Mn 21%"}, {"frequency_cm-1": 112, "symmetry": "Eg", "allowed_in": "Raman", "gruneisen_parameter": 0.5, "slope_cm-1_per_GPa": 0.8, "kinetic_energy_and_motion": "As 50%, La 34%, Mn 17%"}, {"frequency_cm-1": 123, "symmetry": "Eg", "allowed_in": "Raman", "gruneisen_parameter": 1.5, "slope_cm-1_per_GPa": 2.5, "kinetic_energy_and_motion": "La 66%, As 23%"}, {"frequency_cm-1": 167, "symmetry": "B1g", "allowed_in": "Raman", "gruneisen_parameter": 1.5, "slope_cm-1_per_GPa": 3.5, "kinetic_energy_and_motion": "Mn 100%; stretches Mn–As"}, {"frequency_cm-1": 170, "symmetry": "A1g", "allowed_in": "Raman", "gruneisen_parameter": 0.84, "slope_cm-1_per_GPa": 2.0, "kinetic_energy_and_motion": "As 68%, La 32%"}, {"frequency_cm-1": 197, "symmetry": "A1g", "allowed_in": "Raman", "gruneisen_parameter": 0.86, "slope_cm-1_per_GPa": 2.4, "kinetic_energy_and_motion": "La 68%, As 32%"}, {"frequency_cm-1": 215, "symmetry": "Eu", "allowed_in": "infrared", "gruneisen_parameter": 1.3, "slope_cm-1_per_GPa": 3.9, "kinetic_energy_and_motion": "Mn 54%, As 46%; stretches Mn–As"}, {"frequency_cm-1": 226, "symmetry": "Eg", "allowed_in": "Raman", "gruneisen_parameter": 1.41, "slope_cm-1_per_GPa": 4.4, "kinetic_energy_and_motion": "Mn 73%, As 27%; stretches Mn–As"}, {"frequency_cm-1": 247, "symmetry": "A2u", "allowed_in": "infrared", "gruneisen_parameter": 1.05, "slope_cm-1_per_GPa": 3.6, "kinetic_energy_and_motion": "Mn 60%, As 39%; stretches Mn–As"}, {"frequency_cm-1": 298, "symmetry": "Eu", "allowed_in": "infrared", "gruneisen_parameter": 1.41, "slope_cm-1_per_GPa": 5.8, "kinetic_energy_and_motion": "O 91%; stretches La–O"}, {"frequency_cm-1": 299, "symmetry": "B1g", "allowed_in": "Raman", "gruneisen_parameter": 0.83, "slope_cm-1_per_GPa": 3.5, "kinetic_energy_and_motion": "O 100%; stretches La–O"}, {"frequency_cm-1": 419, "symmetry": "Eg", "allowed_in": "Raman", "gruneisen_parameter": 0.92, "slope_cm-1_per_GPa": 5.3, "kinetic_energy_and_motion": "O 100%; stretches La–O"}, {"frequency_cm-1": 427, "symmetry": "A2u", "allowed_in": "infrared", "gruneisen_parameter": 0.63, "slope_cm-1_per_GPa": 3.8, "kinetic_energy_and_motion": "O 91%; stretches La–O"}], "bulk_modulus_GPa": 72, "percent_change_of_axes_for_1_percent_of_volume": {"a": 0.25, "c": 0.5}}, "structure": {"origin_choice": 2, "cell": {"a": 4.118, "c": 9.075}, "sites": [["La", "2c", 0.25, 0.25, 0.3675], ["Mn", "2a", 0.75, 0.25, 0], ["As", "2c", 0.25, 0.25, 0.835], ["O", "2b", 0.75, 0.25, 0.5]], "relaxed_in": "r²SCAN", "starting_structure": "a calculated one from the Open Quantum Materials Database"}, "ground_state": {"method": "r²SCAN", "program": "dft", "energy_above_hull_meV_per_atom": 0, "magnetic_order": "antiferromagnetic"}, "notes_on_the_results": {"notes": ["Those differ slightly, which adds to the error of any difference between the runs, and can by itself fail a check.", "A separate calculation of its harmonic spectrum, by frozen waves, found no imaginary mode at its own wavevectors.", "The remaining notes are on the crystal's structure and ground state.", "Without a U, the gap in r²SCAN of a compound with moments on an open d shell can be several times too narrow."]}, "run_times": {"this_property": ["r²SCAN relaxation in a fixed cell, 5 runs (8 atoms, 256 k-points, spin-polarised): from 10 s (2 steps) to 22 s (3 steps) on 16 vCPUs (AMD EPYC), summing to 84 s.", "r²SCAN finite-difference Γ-point phonons with their ground state (8 atoms, 144 k-points, spin-polarised): 2.2 min on 16 vCPUs (AMD EPYC).", "r²SCAN finite-difference Γ-point phonons with their ground state, 2 runs (8 atoms, 144 k-points, spin-polarised): 93 to 98 s each on 16 vCPUs (AMD EPYC).", "Together these used 1.8 vCPU-hours."]}}